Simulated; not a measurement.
{"material": "amorphous SiO₂/largely crystalline HfO₂ with an oxide layer of 50% In and 50% Zr", "family": "dipole layers between amorphous silica and largely crystalline hafnia", "design": {"dopant": "Zr", "codopant": "In", "share": 50}, "added_cations_1e14_per_cm2": {"In": 3.63, "Zr": 3.63}, "method": "Learned potentials made this structure. NEP89 quenched the two films, and PET-MAD relaxed them, and then, with every mass set to 25 u, melted the middle of the stack at 5000 K, held it at 3200 K for 4.5 ps, cooled it to 1400 K in 9 ps and then to 100 K, and relaxed it. r²SCAN at 500 eV (PAW, Γ point, dipole correction) then relaxed it for up to 12 steps, towards 0.12 eV/Å. Atoms tagged 0 stayed where the potentials put them, and those tagged 2 moved as one body. The undoped stacks' and crystalline oxides' values were calculated beforehand in the DFT code, with the same PAW files. A threshold shift is the vacuum step of a blank, which is the same stack with a layer of HfO₂, less this stack's.", "check_against_measurements": "This method missed its check: for six elements, differences between mean shifts were 0.32 V off, where 0.25 was allowed and predicting no change gives 0.44. That supports a large change's direction, and not its size. The other quantities are unchecked. No measured shift was compared for In. No measured shift was compared for Zr.", "limits": "There is no silicon channel, gate metal or fixed charge, and the layer was put at the interface by hand. The potentials have no explicit long-range electrostatics. PET-MAD's energies favour large dipoles more than r²SCAN's do, so it probably exaggerates differences between layers. The slab's free faces can set its gap. The melt's height is fixed by an assumed volume for each oxide, which the added thickness mostly repeats.", "note": "This is one small glass. Its step scatters from glass to glass by 0.6 to 1.2 V, depending on the layer, so only the mean of many is a prediction. A state's shares are as the DFT code divides it among the atoms, and another division would give other shares.", "zero_of_the_shifts": "The blank only adds HfO₂ to HfO₂, which should shift nothing, yet its vacuum step lies 0.26 ± 0.05 V from that of the stack with no layer, for an unknown cause. So the zero of these shifts is unsure by about that much, and those from the blank were mostly more negative than the measured ones. This layer's mean shift is negative from the blank and positive from the stack with no layer, so the calculation doesn't show which way it moves a threshold.", "threshold_shift_of_all_cells_V": {"mean": -0.121, "standard_error": 0.066, "cells": 128, "mean_from_the_stack_with_no_layer": 0.144}, "r2SCAN": {"vacuum_step_hafnia_less_silica_eV": -1.225, "slab_gap_eV": 3.458, "highest_filled_state_shares": {"O": 0.96, "Si": 0.0, "Hf": 0.03, "In": 0.0, "Zr": 0.01}, "lowest_empty_state_shares": {"O": 0.5, "Si": 0.04, "Hf": 0.04, "In": 0.36, "Zr": 0.05}, "threshold_shift_V": -0.465, "largest_force_left_eV_per_angstrom": 0.108, "dopants": {"In": {"effective_coordination_number": 4.61, "oxygen_bond_angstrom": 2.113, "share_of_its_oxygens_on_Si": 0.47, "share_of_its_oxygens_on_Hf": 0.47}, "Zr": {"effective_coordination_number": 5.59, "oxygen_bond_angstrom": 2.095, "share_of_its_oxygens_on_Si": 0.3, "share_of_its_oxygens_on_Hf": 0.75}}, "Si_O_Si_bridges": 40, "oxygens_on_one_Si": 16, "O_O_bonds": 0}, "structure_from_the_learned_potentials": {"cell_angstrom": [10.5, 10.5, 29.0], "elements": "O O O O O O O O O Si O O Si Si O Si Si Si O O O O O O O Si O O O O O Si O O O O O O O O O O Si Si Si O Si O O O Si O O O Si Si O O Si Si Si O Si O Si Si O O Si O Si Si O Hf O O O O O O O Hf Hf O O O Hf Hf O Hf O O O Hf Hf O Hf O O O Hf O O O O O O Hf O O O O Hf O O Hf O Hf Hf O O O O Hf O Hf O O O O O Hf O Hf Hf O Hf Hf O Hf O Hf O O In O O In O O Zr O Zr O O O Zr O O O O O In O In Zr", "tags": "1001000100101011101011011101100011011110001100100000001011101111101100002221211212211121211222111111121212112122211111221221121112222212212221221111111111111111111111", "positions_angstrom": [[4.382, 2.918, 8.873], [7.977, 2.748, 6.949], [0.426, 9.484, 7.531], [0.936, 2.424, 12.874], [2.584, 2.646, 5.822], [4.185, 0.449, 6.283], [9.515, 9.741, 5.345], [1.298, 5.697, 9.813], [2.039, 4.202, 7.848], [7.746, 1.691, 8.145], [3.087, 1.243, 12.914], [6.371, 1.012, 7.688], [3.239, 1.747, 9.258], [0.568, 9.525, 5.905], [6.665, 3.767, 17.752], [5.083, 4.35, 9.356], [10.447, 5.944, 10.728], [9.56, 9.828, 8.319], [6.523, 10.268, 10.307], [1.297, 8.131, 5.408], [8.894, 5.928, 10.184], [4.002, 0.425, 9.826], [8.597, 4.931, 5.708], [0.074, 7.484, 11.3], [7.461, 2.151, 9.692], [2.424, 2.574, 12.16], [0.085, 3.268, 6.32], [5.529, 4.176, 13.569], [4.704, 8.369, 10.539], [8.351, 9.051, 7.564], [9.152, 0.88, 8.149], [5.559, 10.349, 6.941], [3.113, 4.029, 12.529], [1.136, 4.05, 15.517], [2.138, 6.81, 7.583], [4.783, 9.147, 12.994], [9.687, 9.431, 9.86], [5.839, 1.657, 11.943], [0.19, 5.144, 12.163], [9.245, 4.48, 8.292], [2.243, 1.184, 7.974], [7.773, 6.522, 7.659], [9.047, 6.518, 15.204], [6.259, 7.339, 16.302], [9.147, 3.828, 6.783], [1.614, 5.299, 5.525], [8.459, 10.432, 13.105], [8.038, 7.598, 5.322], [1.598, 0.23, 5.572], [6.657, 4.666, 8.918], [1.607, 3.85, 6.33], [4.051, 5.562, 8.841], [10.165, 6.702, 6.688], [6.602, 9.758, 5.801], [7.015, 1.2, 10.938], [1.216, 6.734, 6.248], [2.396, 2.352, 10.532], [1.889, 3.954, 17.918], [5.094, 9.71, 9.733], [2.69, 1.112, 6.405], [4.636, 4.769, 12.42], [0.344, 7.663, 18.716], [10.044, 9.032, 11.379], [5.226, 8.566, 16.065], [4.178, 7.95, 12.035], [8.066, 5.465, 8.839], [5.151, 4.354, 10.949], [8.332, 1.029, 11.895], [8.619, 6.443, 6.286], [5.19, 9.317, 8.173], [2.451, 5.576, 8.596], [8.099, 9.102, 5.952], [5.619, 4.057, 21.861], [4.15, 7.557, 23.248], [2.854, 2.31, 23.623], [4.043, 6.022, 19.303], [5.296, 9.307, 23.674], [6.7, 5.737, 20.091], [6.743, 2.319, 15.58], [8.149, 4.059, 21.671], [4.338, 2.596, 19.118], [6.736, 5.807, 22.151], [1.485, 2.31, 22.148], [1.947, 2.42, 20.138], [6.834, 9.191, 20.005], [1.728, 9.509, 19.969], [1.486, 9.309, 22.146], [0.274, 5.46, 18.31], [0.047, 2.307, 23.675], [2.954, 0.782, 19.498], [6.731, 7.398, 17.865], [2.855, 9.312, 23.62], [2.853, 5.813, 23.622], [4.149, 0.557, 23.251], [7.842, 4.132, 19.286], [7.285, 2.254, 19.974], [3.117, 4.103, 19.591], [9.942, 6.282, 16.572], [2.086, 6.403, 17.379], [7.676, 7.363, 15.443], [8.221, 1.03, 15.862], [2.899, 7.559, 21.663], [4.117, 0.494, 17.833], [5.294, 5.806, 23.673], [1.468, 1.001, 18.17], [8.104, 5.81, 23.627], [9.68, 3.718, 18.237], [1.249, 0.385, 13.847], [0.369, 4.06, 21.861], [1.353, 1.315, 15.575], [0.37, 7.559, 21.86], [0.048, 9.309, 23.674], [9.4, 7.558, 23.253], [9.165, 5.76, 19.482], [4.231, 3.521, 16.285], [5.328, 2.14, 17.23], [9.41, 0.948, 17.647], [3.722, 9.777, 16.271], [4.148, 4.056, 23.251], [8.15, 0.559, 21.669], [9.378, 9.715, 19.58], [8.106, 2.311, 23.628], [8.151, 7.558, 21.669], [0.334, 9.841, 18.189], [1.567, 5.699, 19.988], [6.737, 2.309, 22.153], [6.879, 0.625, 17.522], [2.226, 8.91, 17.452], [4.143, 8.679, 19.305], [2.899, 0.559, 21.665], [5.621, 0.559, 21.861], [9.402, 0.557, 23.252], [0.371, 0.559, 21.857], [1.484, 5.81, 22.147], [2.468, 7.588, 19.243], [5.296, 2.308, 23.678], [6.737, 9.308, 22.151], [7.79, 0.423, 19.301], [5.623, 7.558, 21.86], [9.399, 4.058, 23.255], [8.105, 9.311, 23.626], [5.619, 7.4, 19.495], [2.897, 4.059, 21.667], [0.046, 5.809, 23.676], [1.366, 6.768, 13.017], [2.325, 6.417, 14.801], [0.603, 9.955, 12.131], [6.523, 4.348, 15.333], [4.566, 0.824, 15.33], [9.61, 0.336, 14.192], [5.107, 0.532, 13.433], [5.442, 5.986, 15.959], [2.84, 4.922, 16.102], [10.212, 9.139, 16.458], [4.595, 6.411, 12.443], [7.161, 0.056, 14.102], [0.492, 2.455, 16.962], [9.424, 2.584, 15.533], [8.582, 5.067, 14.576], [10.213, 7.265, 14.322], [2.591, 7.974, 12.031], [2.182, 9.316, 14.853], [10.243, 3.794, 13.954], [8.701, 9.025, 12.33], [8.975, 7.727, 19.77], [1.094, 7.784, 16.028]]}, "structure_after_r2SCAN": {"cell_angstrom": [10.5, 10.5, 29.0], "elements": "O O O O O O O O O Si O O Si Si O Si Si Si O O O O O O O Si O O O O O Si O O O O O O O O O O Si Si Si O Si O O O Si O O O Si Si O O Si Si Si O Si O Si Si O O Si O Si Si O Hf O O O O O O O Hf Hf O O O Hf Hf O Hf O O O Hf Hf O Hf O O O Hf O O O O O O Hf O O O O Hf O O Hf O Hf Hf O O O O Hf O Hf O O O O O Hf O Hf Hf O Hf Hf O Hf O Hf O O In O O In O O Zr O Zr O O O Zr O O O O O In O In Zr", "tags": "1001000100101011101011011101100011011110001100100000001011101111101100002221211212211121211222111111121212112122211111221221121112222212212221221111111111111111111111", "positions_angstrom": [[4.408, 2.921, 8.838], [7.977, 2.748, 6.949], [0.426, 9.484, 7.531], [0.955, 2.506, 12.773], [2.584, 2.646, 5.822], [4.185, 0.449, 6.283], [9.515, 9.741, 5.345], [1.3, 5.703, 9.801], [2.039, 4.202, 7.848], [7.746, 1.691, 8.145], [3.119, 1.346, 12.852], [6.371, 1.012, 7.688], [3.259, 1.766, 9.236], [0.568, 9.525, 5.905], [6.776, 3.963, 17.535], [5.086, 4.355, 9.34], [10.445, 5.977, 10.693], [9.56, 9.828, 8.319], [6.554, 10.326, 10.271], [1.297, 8.131, 5.408], [8.891, 5.952, 10.168], [4.019, 0.449, 9.82], [8.597, 4.931, 5.708], [0.093, 7.519, 11.234], [7.473, 2.214, 9.662], [2.451, 2.669, 12.105], [0.085, 3.268, 6.32], [5.568, 4.284, 13.536], [4.804, 8.398, 10.522], [8.351, 9.051, 7.564], [9.152, 0.88, 8.149], [5.559, 10.349, 6.941], [3.126, 4.124, 12.499], [1.178, 4.193, 15.366], [2.138, 6.81, 7.583], [4.786, 9.233, 12.956], [9.666, 9.448, 9.855], [5.874, 1.745, 11.888], [0.2, 5.191, 12.119], [9.245, 4.48, 8.292], [2.243, 1.184, 7.974], [7.773, 6.522, 7.659], [9.115, 6.678, 15.046], [6.372, 7.536, 16.15], [9.147, 3.828, 6.783], [1.614, 5.299, 5.525], [8.486, 10.495, 13.047], [8.038, 7.598, 5.322], [1.598, 0.23, 5.572], [6.657, 4.666, 8.918], [1.607, 3.85, 6.33], [4.051, 5.562, 8.841], [10.165, 6.702, 6.688], [6.602, 9.758, 5.801], [7.043, 1.257, 10.899], [1.216, 6.734, 6.248], [2.43, 2.427, 10.484], [1.964, 4.138, 17.749], [5.126, 9.749, 9.721], [2.69, 1.112, 6.405], [4.661, 4.848, 12.39], [0.406, 7.845, 18.543], [10.06, 9.058, 11.361], [5.342, 8.767, 15.93], [4.219, 8.02, 11.994], [8.066, 5.465, 8.839], [5.15, 4.378, 10.93], [8.37, 1.073, 11.824], [8.619, 6.443, 6.286], [5.19, 9.317, 8.173], [2.451, 5.576, 8.596], [8.099, 9.102, 5.952], [5.731, 4.276, 21.67], [4.262, 7.777, 23.057], [2.966, 2.53, 23.432], [4.133, 6.218, 19.138], [5.408, 9.526, 23.483], [6.796, 5.944, 19.894], [6.767, 2.438, 15.405], [8.261, 4.278, 21.48], [4.421, 2.785, 18.955], [6.848, 6.026, 21.96], [1.597, 2.53, 21.957], [2.023, 2.655, 19.957], [6.929, 9.396, 19.815], [1.83, 9.705, 19.793], [1.598, 9.528, 21.955], [0.351, 5.646, 18.157], [0.159, 2.526, 23.484], [3.009, 1.009, 19.334], [6.875, 7.615, 17.71], [2.967, 9.531, 23.43], [2.965, 6.032, 23.431], [4.261, 0.776, 23.06], [7.928, 4.329, 19.093], [7.373, 2.471, 19.792], [3.214, 4.306, 19.408], [9.999, 6.448, 16.421], [2.157, 6.584, 17.222], [7.771, 7.57, 15.274], [8.253, 1.181, 15.737], [3.012, 7.778, 21.472], [4.158, 0.675, 17.692], [5.406, 6.026, 23.482], [1.506, 1.196, 18.042], [8.216, 6.029, 23.436], [9.76, 3.892, 18.093], [1.275, 0.492, 13.756], [0.481, 4.279, 21.67], [1.351, 1.44, 15.466], [0.482, 7.779, 21.67], [0.16, 9.528, 23.483], [9.512, 7.778, 23.062], [9.25, 5.95, 19.309], [4.299, 3.708, 16.163], [5.365, 2.276, 17.054], [9.446, 1.109, 17.537], [3.79, 9.906, 16.179], [4.26, 4.276, 23.06], [8.262, 0.778, 21.478], [9.472, 9.887, 19.457], [8.218, 2.53, 23.437], [8.263, 7.777, 21.478], [0.397, 10.021, 18.04], [1.66, 5.891, 19.81], [6.849, 2.528, 21.962], [6.924, 0.803, 17.391], [2.26, 9.091, 17.302], [4.229, 8.85, 19.018], [3.011, 0.778, 21.474], [5.733, 0.778, 21.67], [9.514, 0.777, 23.061], [0.483, 0.778, 21.666], [1.597, 6.03, 21.956], [2.546, 7.774, 19.07], [5.408, 2.527, 23.487], [6.849, 9.528, 21.96], [7.915, 0.641, 19.133], [5.735, 7.777, 21.669], [9.511, 4.277, 23.064], [8.217, 9.53, 23.435], [5.7, 7.6, 19.311], [3.009, 4.278, 21.476], [0.159, 6.028, 23.485], [1.443, 6.817, 12.9], [2.409, 6.586, 14.679], [0.632, 9.985, 12.084], [6.612, 4.51, 15.278], [4.58, 0.985, 15.239], [9.634, 0.46, 14.103], [5.137, 0.624, 13.368], [5.548, 6.187, 15.85], [2.881, 5.07, 15.946], [10.262, 9.308, 16.309], [4.622, 6.484, 12.407], [7.182, 0.136, 14.025], [0.546, 2.633, 16.837], [9.444, 2.741, 15.435], [8.622, 5.23, 14.456], [10.297, 7.404, 14.171], [2.634, 8.039, 11.899], [2.264, 9.46, 14.738], [10.248, 3.892, 13.845], [8.722, 9.07, 12.314], [8.946, 7.917, 19.505], [1.146, 7.952, 15.888]]}, "run_times": ["melt and quench of 2 cells with the learned potential PET-MAD, 64 runs (166 atoms): 2,356 to 4,833 s each on 4 vCPUs (AMD EPYC, Intel Xeon).", "r²SCAN relaxation, 128 runs (166 atoms): 92 to 1,070 s each on 16 vCPUs (AMD EPYC, Intel Xeon).", "HSE06 single point, 4 runs (166 atoms): 469 to 972 s each on 16 vCPUs (AMD EPYC, Intel Xeon)."]}